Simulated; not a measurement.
{"material": "amorphous SiO₂/largely crystalline HfO₂ with an oxide layer of Ca, at 3.6×10¹⁴ cations/cm²", "family": "thinner and thicker dipole layers between amorphous silica and largely crystalline hafnia", "design": {"dopant": "Ca", "codopant": null, "share": 50, "cations": 4}, "added_cations_1e14_per_cm2": {"Ca": 3.63}, "method": "Learned potentials made this structure. NEP89 quenched the two films, and PET-MAD relaxed them, and then, with every mass set to 25 u, melted the middle of the stack at 5000 K, held it at 3200 K for 4.5 ps, cooled it to 1400 K in 9 ps and then to 100 K, and relaxed it. r²SCAN at 500 eV (PAW, Γ point, dipole correction) then relaxed it for up to 12 steps, towards 0.12 eV/Å. Atoms tagged 0 stayed where the potentials put them, and those tagged 2 moved as one body. The undoped stacks' and crystalline oxides' values were calculated beforehand in the DFT code, with the same PAW files. A threshold shift is the vacuum step of a blank, which is the same stack with a layer of HfO₂, less this stack's. The blank's layer has as many cations as this one. What HSE06 adds to the blank is taken from a blank with eight. No cell was tested for whether bonds still join the silica to the hafnia.", "check_against_measurements": "At this dose the method failed its check. With La, Al and Y, mean shifts from the blank were 0.165 V off, where predicting no shift gives 0.166, though the three came out in the measured order. From the stack with no layer, which wasn't the check's zero, they were 0.05 V off. The measured values were interpolated or scaled from other doses, and the other elements and quantities are unchecked at this one. No measured shift was compared for Ca.", "limits": "There is no silicon channel, gate metal or fixed charge, and the layer was put at the interface by hand. The potentials have no explicit long-range electrostatics. PET-MAD's energies favour large dipoles more than r²SCAN's do, so it probably exaggerates differences between layers. The slab's free faces can set its gap. The melt's height is fixed by an assumed volume for each oxide, which the added thickness mostly repeats.", "note": "This is one small glass. Its step scatters from glass to glass by 0.6 to 1.2 V, depending on the layer, so only the mean of many is a prediction. A state's shares are as the DFT code divides it among the atoms, and another division would give other shares.", "zero_of_the_shifts": "The blank only adds HfO₂ to HfO₂, which should shift nothing, yet its vacuum step lies 0.21 ± 0.05 V from that of the stack with no layer, for an unknown cause. So the zero of these shifts is unsure by about that much, and those from the blank were mostly more negative than the measured ones.", "threshold_shift_of_all_cells_V": {"mean": -0.455, "standard_error": 0.08, "cells": 128, "mean_from_the_stack_with_no_layer": -0.241}, "r2SCAN": {"vacuum_step_hafnia_less_silica_eV": -0.611, "slab_gap_eV": 4.083, "highest_filled_state_shares": {"O": 0.95, "Si": 0.03, "Hf": 0.0, "Ca": 0.01}, "lowest_empty_state_shares": {"O": 0.67, "Si": 0.19, "Hf": 0.08, "Ca": 0.07}, "threshold_shift_V": -0.306, "largest_force_left_eV_per_angstrom": 0.466, "dopants": {"Ca": {"effective_coordination_number": 4.89, "oxygen_bond_angstrom": 2.345, "share_of_its_oxygens_on_Si": 0.22, "share_of_its_oxygens_on_Hf": 0.78}}, "Si_O_Si_bridges": 47, "oxygens_on_one_Si": 2, "O_O_bonds": 0}, "structure_from_the_learned_potentials": {"cell_angstrom": [10.5, 10.5, 28.0], "elements": "O Si O O O O O O Si Si O O O Si O O O Si O O Si O O O Si Si O Si Si Si Si O O O O O O Si Si O Si O Si O O O O O Si Si O O O Si O O O Si O O Si O Si O O Si Si O O O O O Hf O O O Hf O O O O O O O O O Hf O Hf O O O O O O O Hf O O O O O Hf O Hf O O O Hf O Hf Hf Hf O O O Hf O Hf Hf O O O Hf Hf O Hf O Hf O O Hf O O O Hf O Hf Hf Hf O Hf O O O O Ca Ca O O Ca Ca", "tags": "11000011000111110101000110110001100010001001010111000100100101010110100021211122221122221212212211122111121222221212111121122122212211111212211111111111", "positions_angstrom": [[0.112, 4.212, 12.358], [0.721, 1.23, 9.477], [7.84, 9.416, 5.924], [8.157, 5.403, 7.713], [1.144, 0.239, 6.171], [3.814, 4.537, 5.911], [6.707, 8.831, 10.506], [6.802, 0.95, 9.94], [5.002, 1.686, 6.446], [2.759, 5.348, 6.874], [5.724, 2.92, 5.7], [4.579, 1.749, 12.505], [4.58, 10.338, 10.438], [4.442, 0.131, 12.047], [5.175, 4.417, 12.452], [5.957, 7.137, 12.398], [7.448, 3.324, 9.222], [8.897, 4.195, 11.679], [1.737, 1.59, 8.293], [2.942, 10.208, 12.573], [8.158, 5.497, 6.086], [0.932, 2.723, 5.973], [3.029, 6.828, 6.292], [9.308, 4.751, 10.162], [9.765, 8.689, 12.151], [9.995, 9.21, 8.976], [9.854, 8.637, 10.51], [1.156, 3.112, 11.747], [6.322, 9.556, 6.49], [4.019, 7.942, 6.908], [8.679, 4.283, 8.764], [7.683, 5.354, 11.928], [6.54, 9.534, 18.604], [1.177, 5.092, 6.773], [6.14, 9.698, 8.108], [0.122, 8.522, 5.928], [1.265, 1.757, 12.707], [4.744, 5.787, 8.77], [5.435, 4.437, 6.155], [9.903, 0.354, 9.026], [6.107, 5.636, 11.744], [5.652, 0.36, 5.83], [0.051, 3.935, 6.551], [5.441, 5.728, 10.23], [9.838, 3.474, 7.945], [5.011, 2.974, 10.25], [8.956, 8.503, 7.964], [1.537, 0.238, 10.485], [1.485, 0.253, 12.08], [6.201, 2.331, 9.341], [4.578, 7.365, 8.345], [5.369, 8.294, 6.076], [9.338, 4.465, 5.597], [6.642, 8.597, 12.119], [8.583, 6.984, 5.686], [2.973, 9.179, 6.817], [0.535, 2.586, 10.34], [1.333, 9.26, 6.774], [5.412, 1.902, 7.992], [2.748, 3.563, 11.634], [9.041, 8.372, 6.342], [5.631, 9.75, 12.751], [1.845, 1.586, 6.673], [8.185, 8.784, 12.628], [5.596, 4.886, 7.717], [4.347, 3.195, 11.697], [6.035, 10.046, 9.68], [3.397, 1.702, 6.264], [0.142, 10.034, 12.649], [3.217, 5.222, 8.457], [0.969, 8.95, 8.331], [6.674, 5.241, 5.456], [6.445, 7.728, 22.117], [9.53, 3.733, 16.735], [10.401, 5.989, 22.491], [4.019, 5.917, 18.782], [8.0, 9.53, 17.159], [9.259, 2.412, 18.921], [2.343, 9.485, 22.538], [5.148, 9.477, 22.487], [2.662, 4.23, 20.714], [10.442, 4.241, 20.528], [1.222, 9.396, 18.743], [4.369, 1.324, 16.667], [2.344, 5.979, 22.532], [7.918, 0.731, 20.726], [6.444, 0.728, 22.114], [7.59, 9.482, 22.544], [0.042, 4.092, 18.422], [10.449, 0.732, 20.531], [9.538, 0.758, 16.786], [10.394, 2.492, 22.482], [2.668, 0.73, 20.723], [9.187, 9.503, 18.869], [5.199, 7.722, 20.529], [7.92, 7.735, 20.733], [2.601, 9.172, 17.242], [1.689, 9.132, 15.414], [9.756, 6.002, 15.222], [5.191, 4.227, 20.521], [2.338, 2.484, 22.533], [1.862, 0.624, 17.127], [5.388, 0.782, 18.342], [6.608, 2.453, 18.683], [2.725, 2.543, 17.19], [10.45, 7.746, 20.538], [1.991, 2.628, 15.356], [7.914, 4.236, 20.721], [3.782, 5.979, 21.004], [7.585, 2.481, 22.532], [9.032, 5.985, 21.017], [1.194, 4.234, 22.111], [3.04, 5.932, 16.828], [5.197, 0.724, 20.526], [1.262, 2.445, 18.678], [5.147, 5.973, 22.483], [5.561, 7.686, 18.293], [8.354, 2.837, 12.18], [10.434, 7.827, 18.417], [0.531, 7.433, 14.97], [5.143, 2.48, 22.48], [0.003, 7.582, 13.033], [4.122, 7.73, 16.82], [1.2, 7.735, 22.121], [1.195, 0.734, 22.116], [4.188, 4.186, 16.674], [3.784, 9.48, 21.01], [7.59, 5.978, 22.542], [9.028, 2.485, 21.008], [6.556, 5.888, 18.393], [10.4, 9.493, 22.502], [3.778, 2.481, 21.003], [4.056, 2.524, 18.902], [6.951, 7.897, 16.748], [4.017, 9.601, 18.742], [8.066, 2.368, 17.24], [1.6, 7.298, 17.448], [6.44, 4.229, 22.109], [0.259, 0.696, 18.45], [9.036, 9.485, 21.022], [2.668, 7.733, 20.726], [5.479, 4.206, 18.35], [1.674, 4.55, 17.401], [9.584, 5.969, 18.74], [2.05, 6.106, 15.056], [6.941, 0.732, 16.684], [8.083, 5.86, 16.614], [0.541, 4.274, 14.882], [6.8, 3.77, 16.485], [9.665, 8.307, 16.597], [5.273, 2.709, 15.151], [0.877, 0.701, 15.081]]}, "structure_after_r2SCAN": {"cell_angstrom": [10.5, 10.5, 28.0], "elements": "O Si O O O O O O Si Si O O O Si O O O Si O O Si O O O Si Si O Si Si Si Si O O O O O O Si Si O Si O Si O O O O O Si Si O O O Si O O O Si O O Si O Si O O Si Si O O O O O Hf O O O Hf O O O O O O O O O Hf O Hf O O O O O O O Hf O O O O O Hf O Hf O O O Hf O Hf Hf Hf O O O Hf O Hf Hf O O O Hf Hf O Hf O Hf O O Hf O O O Hf O Hf Hf Hf O Hf O O O O Ca Ca O O Ca Ca", "tags": "11000011000111110101000110110001100010001001010111000100100101010110100021211122221122221212212211122111121222221212111121122122212211111212211111111111", "positions_angstrom": [[0.138, 4.298, 12.212], [0.724, 1.221, 9.48], [7.84, 9.416, 5.924], [8.157, 5.403, 7.713], [1.144, 0.239, 6.171], [3.814, 4.537, 5.911], [6.624, 8.821, 10.48], [6.787, 0.949, 9.95], [5.002, 1.686, 6.446], [2.759, 5.348, 6.874], [5.724, 2.92, 5.7], [4.487, 1.752, 12.464], [4.524, 10.368, 10.377], [4.369, 0.138, 11.98], [5.126, 4.465, 12.397], [6.002, 7.145, 12.407], [7.448, 3.324, 9.222], [8.964, 4.261, 11.681], [1.737, 1.59, 8.293], [2.91, 10.217, 12.585], [8.158, 5.497, 6.086], [0.932, 2.723, 5.973], [3.029, 6.828, 6.292], [9.304, 4.773, 10.138], [9.655, 8.583, 12.086], [9.995, 9.21, 8.976], [9.791, 8.599, 10.465], [1.149, 3.147, 11.679], [6.322, 9.556, 6.49], [4.019, 7.942, 6.908], [8.679, 4.283, 8.764], [7.647, 5.293, 11.837], [5.264, 8.676, 18.329], [1.177, 5.092, 6.773], [6.14, 9.698, 8.108], [0.122, 8.522, 5.928], [1.228, 1.778, 12.602], [4.744, 5.787, 8.77], [5.435, 4.437, 6.155], [9.903, 0.354, 9.026], [6.093, 5.645, 11.725], [5.652, 0.36, 5.83], [0.051, 3.935, 6.551], [5.44, 5.763, 10.215], [9.838, 3.474, 7.945], [5.02, 2.982, 10.239], [8.956, 8.503, 7.964], [1.491, 0.213, 10.508], [1.429, 0.241, 12.115], [6.199, 2.333, 9.334], [4.578, 7.365, 8.345], [5.369, 8.294, 6.076], [9.338, 4.465, 5.597], [6.586, 8.633, 12.092], [8.583, 6.984, 5.686], [2.973, 9.179, 6.817], [0.517, 2.603, 10.281], [1.333, 9.26, 6.774], [5.412, 1.902, 7.992], [2.741, 3.582, 11.568], [9.041, 8.372, 6.342], [5.546, 9.766, 12.707], [1.845, 1.586, 6.673], [8.106, 8.992, 12.581], [5.596, 4.886, 7.717], [4.328, 3.232, 11.666], [5.999, 10.059, 9.664], [3.397, 1.702, 6.264], [0.169, 9.825, 12.642], [3.217, 5.222, 8.457], [0.969, 8.95, 8.331], [6.674, 5.241, 5.456], [5.142, 6.847, 21.857], [8.207, 2.927, 16.46], [9.098, 5.108, 22.231], [2.752, 5.026, 18.542], [6.706, 8.681, 16.888], [7.945, 1.549, 18.654], [1.04, 8.604, 22.278], [3.845, 8.596, 22.227], [1.358, 3.349, 20.454], [9.139, 3.36, 20.267], [-0.065, 8.485, 18.52], [2.997, 0.359, 16.452], [1.041, 5.099, 22.272], [6.614, -0.15, 20.466], [5.14, -0.153, 21.854], [6.286, 8.601, 22.284], [-1.275, 3.232, 18.165], [9.145, -0.149, 20.27], [8.218, -0.106, 16.552], [9.09, 1.612, 22.221], [1.364, -0.151, 20.463], [7.888, 8.62, 18.606], [3.895, 6.841, 20.269], [6.617, 6.854, 20.473], [1.344, 8.311, 17.049], [0.544, 8.327, 15.213], [8.538, 5.274, 14.756], [3.888, 3.346, 20.261], [1.034, 1.603, 22.273], [0.548, -0.266, 16.965], [4.075, -0.1, 18.102], [5.309, 1.574, 18.414], [1.372, 1.666, 16.988], [9.147, 6.865, 20.278], [0.476, 1.711, 15.241], [6.611, 3.355, 20.461], [2.479, 5.098, 20.744], [6.282, 1.601, 22.272], [7.729, 5.104, 20.757], [-0.109, 3.353, 21.85], [1.782, 5.017, 16.615], [3.894, -0.157, 20.266], [-0.075, 1.574, 18.454], [3.844, 5.092, 22.223], [4.305, 6.801, 18.042], [8.56, 2.918, 12.384], [9.139, 6.959, 18.145], [-0.526, 6.58, 14.809], [3.839, 1.599, 22.22], [-0.531, 7.224, 12.852], [2.854, 6.838, 16.62], [-0.104, 6.854, 21.861], [-0.109, -0.147, 21.855], [2.89, 3.25, 16.433], [2.48, 8.6, 20.749], [6.286, 5.097, 22.282], [7.724, 1.604, 20.747], [5.282, 5.004, 18.096], [9.096, 8.612, 22.242], [2.475, 1.6, 20.743], [2.757, 1.639, 18.652], [5.698, 7.026, 16.484], [2.746, 8.729, 18.53], [6.776, 1.513, 16.976], [0.283, 6.427, 17.093], [5.136, 3.348, 21.849], [-1.049, -0.194, 18.229], [7.733, 8.604, 20.761], [1.365, 6.852, 20.466], [4.194, 3.33, 18.108], [0.41, 3.7, 17.261], [8.3, 5.104, 18.46], [0.876, 5.168, 14.835], [5.621, -0.107, 16.374], [6.826, 4.985, 16.226], [-0.829, 3.363, 14.494], [5.504, 2.902, 16.224], [8.421, 7.502, 16.323], [4.04, 1.679, 15.048], [-0.523, -0.228, 14.958]]}, "run_times": ["melt and quench of 2 cells with the learned potential PET-MAD, 64 runs (152 atoms): 1,801 to 5,402 s each on 4 vCPUs (AMD EPYC, Intel Xeon).", "r²SCAN relaxation, 128 runs (152 atoms): 85 to 883 s each on 16 vCPUs (AMD EPYC, Intel Xeon).", "HSE06 single point, 4 runs (152 atoms): 352 to 643 s each on 16 vCPUs (AMD EPYC, Intel Xeon)."]}